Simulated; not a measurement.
{"formula": "SrSn2Se4", "space_group": "Cmcm", "property": "optical response and colour of a metal", "method": {"name": "r²SCAN+rVV10", "program": "dft", "known_error": "In our tests on 21 metals, its reflectance near 633 nm missed the measured one by 4 percentage points in the median, but by 19 to 28 in copper, TiN and AuAl₂, and in an earlier test by 38 in VN."}, "notes": ["The spectrum is that of independent particles, without local fields or spin–orbit coupling. The free electrons' damping isn't calculated, but taken as 0.1 eV. The transitions between bands are smeared by 0.1 eV, and their lifetimes, which would smooth peaks and dips, are left out.", "A reflectance is a flat surface's at normal incidence, and the colour is that of its mirror reflection in daylight. They and ε are means over polarisations. The film is free-standing and has that mean ε, and the sunlight is AM1.5G. The sphere is far smaller than the wavelength, and a value for a range is a mean over photon energy."], "caution": "Some of these results are doubtful; see the notes after them.", "structure": {"cell": {"a": 4.146, "b": 13.097, "c": 13.898}, "sites": [["Sr", "4c", 0, 0.1065, 0.25], ["Sn", "8f", 0, 0.3675, 0.0653], ["Se", "4a", 0, 0, 0], ["Se", "4c", 0, 0.4339, 0.25], ["Se", "8f", 0, 0.2731, 0.6128]], "relaxed_in": "r²SCAN+rVV10", "starting_structure": "a calculated one from the Alexandria database"}, "values": {"unscreened_plasma_energy_of_free_electrons_eV": null, "polarisation_of_plasmon_and_onset": "none, as they are those of the mean ε", "lowest_plasmon_eV": null, "interband_onset_eV": null, "reflectance_percent": {"450 nm": 38, "550 nm": 32, "633 nm": 32, "650 nm": 31}, "permittivity_at_633_nm": {"ε1": 11, "ε2": 5.2}, "interband_ε2": {"0.5 eV": 22, "0.75 eV": 14, "1 eV": 7.7, "1.25 eV": 3.5, "1.5 eV": 2.9, "2 eV": 5.4, "3 eV": 11, "5 eV": 11}, "colour_CIELAB": {"L*": 64, "a*": 1, "b*": -7, "C*": 7}, "sunlight_absorbed_by_an_opaque_piece_percent": 65, "daylight_through_a_10_nm_film_percent": 48, "width_of_hyperbolic_range_eV": 0.0, "absorption_of_a_small_sphere_in_water_um2_per_um3": {"400 to 700 nm": 7.5, "700 to 1350 nm": 7.0}, "mean_interband_ε2_from_800_to_2500_nm": 8.8}, "ground_state": {"method": "r²SCAN+rVV10", "program": "dft", "energy_above_hull_meV_per_atom": 50, "magnetic_order": "none"}, "notes_on_the_results": {"notes": ["In this method it is a semimetal, whose few free carriers depend on how the Fermi level is smeared. Their plasma energy comes out about 1.5 eV (1.6 along a, 0.7 along b and 1.8 along c), which is too rough to count as a value, and the plasmon gets none either.", "Up to 8 eV, the mean ε₂ of the transitions between bands has a local peak of 14 at 4.7 eV. It is already over 1 at 0.3 eV, the lowest energy that is looked at, so no onset is given.", "Between 0.5 and 5 eV, a small sphere of it in water absorbs with its most prominent peak at 1.08 eV, where its cross-section for each volume is 18 μm² per μm³ and ε is −3.1 + 4.2i for the polarisation that absorbs most. By 5 eV that cross-section has risen further, to 50. The sphere's plasmon needs ε₁ near −3.5 and a small ε₂.", "From 0.3 eV, the lowest energy that is looked at, to 1.19 eV, ε₁ is negative for one polarisation and positive for another, and that is the widest of several such stretches. But to count as hyperbolic it has to be larger in size than ε₂ in both, and no such range is 0.05 eV wide. Within that stretch it comes nearest at 1.00 eV, where ε is −4.2 + 6.3i along a, 11 + 11i along b and −5.8 + 6.1i along c."]}, "run_times": {"this_property": ["r²SCAN+rVV10 single point with independent-particle optics (14 atoms, 192 k-points, 218 bands, k·p interpolation between the k-points): 1.8 min on 16 vCPUs (Intel Xeon)."]}}